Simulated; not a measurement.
{"formula": "CaBiO3", "space_group": "P2_1/c", "property": "Seebeck coefficient against doping and temperature", "of": {"carriers": "holes"}, "method": {"name": "Boltzmann equation at a constant relaxation time, on r²SCAN's bands with spin–orbit coupling", "program": "The DFT code and BoltzTraP2 26.3.1", "known_error": "In our tests on 18 doped crystals with gaps under 1 eV in r²SCAN, it missed 76 measured coefficients by 24 μV/K in the median, and nine in ten by under 100. Our checks add no k-points between the lines that a note describes, so a value can occasionally be off by several times what they show, above all where many bands cross near an edge, as in a supercell."}, "notes": ["Each mass is that of one parabolic band with as many holes and the same conductivity or Seebeck coefficient. Those are of the holes alone, and count the undoped crystal's own among them.", "While one sign of carrier conducts, the coefficient depends on how the relaxation time changes with energy, and not on its length. The second set of values has scattering in proportion to the density of states, which in doped crystals missed measurements by more, nearly always falling short, and sometimes had the wrong sign.", "The highest power factor is sought among the dopings of 10¹⁷ to 10²¹ per cm³ that give the coefficient the carriers' own sign, and leave the Fermi level within 0.5 eV of the gap.", "Doping only moves the Fermi level in the static crystal's bands, which is crude at 10²¹ per cm³. Phonon drag and polarons are left out, and whether the crystal can be so doped or so heated isn't calculated.", "The remaining notes are on the crystal's structure and ground state.", "With spin–orbit coupling a gap in r²SCAN is usually too narrow, so it needn't be nearer the real one than the gap without."], "caution": "Some of these results are doubtful; see the notes after them.", "values": {"net_doping_per_cm3": [1e+18, 1e+19, 1e+20, 1e+21], "seebeck_coefficient_microvolt_per_K": {"300 K": [635, 437, 239, 62], "600 K": [697, 500, 302, 113], "900 K": [202, 521, 338, 145]}, "seebeck_coefficient_with_scattering_by_density_of_states_microvolt_per_K": {"300 K": [626, 427, 229, 44], "600 K": [668, 478, 279, 80], "900 K": [-249, 449, 308, 110]}, "seebeck_coefficient_by_axis_microvolt_per_K": {"best conducting": {"300 K": [636, 438, 240, 63], "600 K": [698, 500, 302, 113], "900 K": [328, 526, 338, 144]}, "second": {"300 K": [633, 435, 236, 57], "600 K": [688, 491, 293, 99], "900 K": [128, 504, 324, 126]}, "third": {"300 K": [null, null, null, null], "600 K": [null, null, null, 276], "900 K": [-303, 610, 490, 270]}}, "conductivity_over_relaxation_time_1e18_per_ohm_m_s": {"300 K": [0.023, 0.23, 2.3, 20], "600 K": [0.021, 0.21, 2.1, 18], "900 K": [0.039, 0.19, 1.8, 16]}, "conductivity_over_relaxation_time_by_axis_1e18_per_ohm_m_s": {"best conducting": {"300 K": [0.041, 0.41, 4.1, 37], "600 K": [0.038, 0.38, 3.8, 34], "900 K": [0.063, 0.34, 3.3, 30]}, "second": {"300 K": [0.027, 0.27, 2.7, 23], "600 K": [0.024, 0.24, 2.3, 20], "900 K": [0.045, 0.2, 1.9, 16]}, "third": {"300 K": [null, null, null, null], "600 K": [null, null, null, 1.6], "900 K": [0.0091, 0.018, 0.18, 2.5]}}, "undoped_seebeck_coefficient_microvolt_per_K": {"600 K": -224, "900 K": -185}, "undoped_seebeck_coefficient_with_scattering_by_density_of_states_microvolt_per_K": {"600 K": -680, "900 K": -439}, "undoped_seebeck_coefficient_by_axis_microvolt_per_K": {"best conducting": {"600 K": -26, "900 K": -44}, "second": {"600 K": -283, "900 K": -253}, "third": {"600 K": -802, "900 K": -517}}, "undoped_conductivity_over_relaxation_time_1e18_per_ohm_m_s": {"600 K": 0.0011, "900 K": 0.039}, "undoped_conductivity_over_relaxation_time_by_axis_1e18_per_ohm_m_s": {"best conducting": {"600 K": 0.0016, "900 K": 0.056}, "second": {"600 K": 0.0014, "900 K": 0.048}, "third": {"600 K": 0.0004, "900 K": 0.014}}, "undoped_carriers_of_each_sign_per_cm3": {"600 K": 1.9e+16, "900 K": 7.4e+17}, "fermi_level_below_the_valence_band_top_eV": {"300 K": [-0.14, -0.08, -0.01, 0.11], "600 K": [-0.32, -0.2, -0.07, 0.09], "900 K": [-0.49, -0.33, -0.15, 0.07]}, "conductivity_mass_in_electron_masses": {"300 K": [1.2, 1.2, 1.2, 1.4], "600 K": [1.4, 1.4, 1.4, 1.5], "900 K": [1.5, 1.5, 1.6, 1.7]}, "seebeck_mass_in_electron_masses": {"300 K": [3.0, 3.0, 2.9, 2.1], "600 K": [2.4, 2.4, 2.4, 2.1], "900 K": [2.2, 2.2, 2.1, 1.9]}, "highest_power_factor_over_relaxation_time_1e10_W_per_m_K2_s": {"300 K": 15, "600 K": 27, "900 K": 36}, "doping_at_that_power_factor_per_cm3": {"300 K": 2e+20, "600 K": 5e+20, "900 K": 7e+20}, "seebeck_coefficient_at_that_power_factor_microvolt_per_K": {"300 K": 171, "600 K": 172, "900 K": 179}, "gap_of_these_bands_eV": 0.93}, "structure": {"cell": {"a": 5.744, "b": 6.015, "c": 10.08, "beta": 124.4}, "sites": [["Ca", "4e", 0.2279, 0.0565, 0.7443], ["Bi", "2a", 0, 0, 0], ["Bi", "2d", 0.5, 0, 0.5], ["O", "4e", 0.1396, 0.1805, 0.4396], ["O", "4e", 0.2457, 0.7087, 0.4212], ["O", "4e", 0.397, 0.0693, 0.265]], "relaxed_in": "r²SCAN", "starting_structure": "a calculated one from the Materials Project"}, "ground_state": {"method": "r²SCAN", "program": "dft", "energy_above_hull_meV_per_atom": 20, "magnetic_order": "none"}, "notes_on_the_results": {"notes": ["The undoped crystal's own electrons and holes change the coefficient by 10 μV/K or more up to 10¹⁹ per cm³ at 900 K, and the second set's often at heavier doping and lower temperature too. Those values hang on the gap, and on giving electrons and holes the same relaxation time. r²SCAN usually makes a gap too narrow. HSE06 gives these bands a gap of 1.44 eV.", "The bands have a gap of 0.93 eV, against a gap of 1.03 eV without spin–orbit coupling.", "Within 0.3 eV of their top, the valence bands have maxima at the zone-boundary point k = (0.5, 0.5, 0) (one valley, shared by 2 bands). Here k is in the reciprocal axes of the conventional cell. Valleys with a barrier of under 15 meV between them count as one. Where two bands cross, the interpolation can make the crossing look like a valley.", "The sums count the calculated bands' states within 1.2 eV of the band edges, with BoltzTraP2's limit on the Fermi function's argument (fd._FD_XMAX) set to 60. For the second set, our script finds the mean squared velocity at each energy in bins of 0.005 meV, on up to eight randomly shifted k-meshes.", "BoltzTraP2 interpolated the bands from 1,722 k-points that symmetry leaves distinct, and misses further points near the edges by about 1 meV. The crystal's lattice planes lie up to 8.3 Å apart, so each k-point near a band edge was put on a line of 16 across the zone, at right angles to those planes. As a check, the sums were repeated with lines of half as many, and with a Fourier series that is smoother from one line to the next, each time with other random shifts. That changes the given tables of Seebeck coefficients and conductivities by 5% or less, with a coefficient's size taken as at least 86 μV/K and at most 500. Any that it changes by over 5%, or doesn't give, is null, as is an axis's coefficient wherever its conductivity is. So is any mass or power factor that rests on one, or itself changes by over 10%, or whose best doping isn't settled.", "The undoped values hang on the gap, and the coefficient above all on the assumption that electrons and holes have the same relaxation time. At 600 K they hold only for a perfect crystal, since a real one's defects can outnumber so few carriers. At 300 K so few carriers cross the gap that they aren't given.", "The values without an axis are for grains of all orientations side by side. In so low a symmetry the axes are the conductivity's principal ones, which are found anew at each doping and temperature. It can conduct under 5% as well along the third as it does at best, so the coefficient there is of little use, and a few carriers of the other sign can set it.", "The remaining notes are on the crystal's structure and ground state.", "The crystal lies 20 meV per atom above another structure of this formula, one from OQMD in space group R3.", "At its size, the gap in r²SCAN is typically 20 to 40% too narrow, by our tests, and can be under half the real one."]}, "run_times": {"this_property": ["r²SCAN+SOC single point with band energies, 9 runs (20 atoms, 36 k-points): from 33 s (bands at 45 k-points) to 2.2 min (bands at 227 k-points) on 16 vCPUs, summing to 14 min.", "BoltzTraP2, band interpolation and Boltzmann transport, 3 runs (20 atoms, 4 bands): from 12 s (870 irreducible k-points) to 24 s (1,722 irreducible k-points) on 4 vCPUs (AMD EPYC), summing to 54 s.", "BoltzTraP2, band interpolation and search for valleys (20 atoms, 4 bands, 367 irreducible k-points): 4 s on 4 vCPUs (AMD EPYC).", "Together these used 3.9 vCPU-hours."]}}